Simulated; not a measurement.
{"formula": "C24H12Cl4FeO10S8", "space_group": "C2/m", "property": "relaxed structure and formation energy", "method": {"name": "r²SCAN+rVV10", "program": "dft", "known_error": "On molecular and organic crystals with hydrogen in our tests, none with a Hubbard U, it put 14 formation energies 0.1 eV per atom below their measured enthalpies, and made volumes 5% too small, on average. Its competing phases and elements may have used any of our builds. Put on one zero, their energies agreed within 0.13 meV per atom in nine of ten, but about one magnetic run in fifty ended in another state."}, "notes": ["The hull is built from a list of measured and predicted phases of these elements, in the same method. Most of those were relaxed by a learned potential and then loosely by DFT, which in a few left the potential's cell as it was.", "In our tests the cohesive energies of 22 transition metals missed by 0.4 eV per atom on average, and a compound carries its elements' errors in proportion.", "The states at the Fermi level are averaged over about 0.1 eV.", "The formation energy leaves out zero-point energy, which matters with so much hydrogen.", "The cohesive energy is relative to free atoms, and not to free molecules.", "An organic compound can lie far above the hull and still keep, since its bonds change only over high barriers.", "The groups are judged by their atoms' distances, and leave out bonds to metals.", "A label such as H1 counts that element's sites, in the structure's order.", "Our list of phases has no other structure of this formula, so none was compared.", "Without a U, r²SCAN+rVV10 can turn an insulating salt or complex with moments into a metal.", "r²SCAN+rVV10 can give a metal moments that are too large, or that the real one lacks, and can choose the wrong order."], "caution": "Some of these results are doubtful; see the notes after them.", "structure": {"cell": {"a": 7.079, "b": 16.928, "c": 13.506, "beta": 101.53}, "sites": [["Fe", "2a", 0, 0, 0], ["H", "8j", 0.1257, 0.4523, 0.9566], ["H", "8j", 0.1756, 0.4231, 0.7841], ["H", "8j", 0.2102, 0.076, 0.7981], ["C", "4i", 0.2379, 0, 0.5538], ["C", "4i", 0.2621, 0, 0.4547], ["C", "8j", 0.0051, 0.1608, 0.9448], ["C", "8j", 0.0121, 0.3049, 0.9446], ["C", "8j", 0.0154, 0.2317, 0.8949], ["C", "8j", 0.1963, 0.4603, 0.7219], ["C", "8j", 0.2187, 0.0397, 0.7334], ["O", "4i", 0.2955, 0, 0.0229], ["O", "8j", 0.0061, 0.0926, 0.9053], ["O", "8j", 0.0268, 0.3699, 0.9039], ["S", "8j", 0.2241, 0.4139, 0.6123], ["S", "8j", 0.2251, 0.0863, 0.621], ["Cl", "8j", 0.0351, 0.2318, 0.7693]], "relaxed_in": "r²SCAN+rVV10", "before_relaxation": {"source": "a measured one from the Crystallography Open Database", "space_group": "C2/m", "cell": {"a": 7.184, "b": 17.077, "c": 13.744, "beta": 100.56}, "sites": [["Fe", "2a", 0, 0, 0], ["H", "8j", 0.1243, 0.4574, 0.9606], ["H", "8j", 0.1876, 0.422, 0.7768], ["H", "8j", 0.2379, 0.0779, 0.7985], ["C", "4i", 0.2435, 0, 0.5568], ["C", "4i", 0.261, 0, 0.459], ["C", "8j", 0.0056, 0.1607, 0.9455], ["C", "8j", 0.012, 0.3033, 0.9454], ["C", "8j", 0.0149, 0.2307, 0.8961], ["C", "8j", 0.2134, 0.4616, 0.7174], ["C", "8j", 0.2281, 0.0386, 0.7343], ["O", "4i", 0.2921, 0, 0.0282], ["O", "8j", 0.0093, 0.0931, 0.9066], ["O", "8j", 0.0282, 0.3676, 0.906], ["S", "8j", 0.2306, 0.4149, 0.6076], ["S", "8j", 0.2335, 0.0852, 0.6235], ["Cl", "8j", 0.0335, 0.2309, 0.7728]]}}, "values": {"formation_energy_eV_per_atom": -0.267, "energy_above_hull_meV_per_atom": 302, "cohesive_energy_eV_per_atom": 4.95, "band_gap_eV": 0.0, "states_at_fermi_level_per_eV_per_atom": 0.12, "unenhanced_sommerfeld_coefficient_mJ_per_K2_per_mol_of_atoms": 0.27, "density_g_per_cm3": 1.92, "volume_Å3_per_atom": 13.44, "magnetic_order": "ferromagnetic", "kind_of_order_is_decided_in_this_method": false, "net_moment_μB_per_formula_unit": 4.4, "covalent_groups_of_non_metals_per_formula_unit": {"H2O": 2, "C6H4S4": 2, "C6Cl2O4": 2}, "dimensions_of_bonding": 0, "is_polar": false, "nearest_neighbours_Å": {"H–O": 0.99, "H–C": 1.08, "C–O": 1.24, "C–C": 1.34, "C–S": 1.72, "C–Cl": 1.73, "Fe–O": 2.03}, "neighbours": {"Fe": "6 O (4 at 2.03 and 2 at 2.05 Å) [FeO₆ octahedron, angles 79 to 101°]", "H1": "1 O at 0.99 Å, facing 1 O at 1.66 Å (O–H···O 167°)", "H2 and H3": "1 C at 1.08 Å", "C1 and C2": "1 C at 1.38 Å and 2 S at 1.73 Å", "C3 and C4": "1 O at 1.24 to 1.27 Å and 2 C at 1.39 to 1.54 Å", "C5": "2 C at 1.39 and 1.41 Å (121° apart) and 1 Cl at 1.73 Å", "C6 and C7": "1 H at 1.08 Å, 1 C at 1.34 Å and 1 S at 1.72 Å (C–C–S 117°)", "O1": "2 H at 0.99 Å (109° apart) and 1 Fe at 2.05 Å", "O2": "1 C at 1.27 Å and 1 Fe at 2.03 Å (C–O–Fe 116°)", "O3": "1 C at 1.24 Å", "S1 and S2": "2 C at 1.72 to 1.73 Å (95° apart)", "Cl": "1 C at 1.73 Å"}, "lowest_mixture_of_other_formulas": [{"formula": "C", "share_of_atoms": 0.366}, {"formula": "(H3O)Cl·2H2O", "space_group": "Cc", "share_of_atoms": 0.32, "formation_energy_eV_per_atom": -1.036, "structure_is_from": "the Materials Project"}, {"formula": "S", "share_of_atoms": 0.128}, {"formula": "CO2", "space_group": "Pa-3", "share_of_atoms": 0.123, "formation_energy_eV_per_atom": -1.384, "structure_is_from": "the Materials Project"}, {"formula": "FeCl3", "space_group": "R-3", "share_of_atoms": 0.052, "formation_energy_eV_per_atom": -1.153, "structure_is_from": "the Materials Project"}, {"formula": "FeS2", "space_group": "Pnnm", "share_of_atoms": 0.012, "formation_energy_eV_per_atom": -0.57, "structure_is_from": "the Materials Project"}], "energy_above_that_mixture_meV_per_atom": 302}, "measured": ["Measured at 296 K: a = 7.184 Å, b = 17.077 Å, c = 13.744 Å and β = 100.56° (Journal of the American Chemical Society, 2003; COD 4113377). The relaxed volume is 4.3% smaller. In the measured cell, the relaxed fractional coordinates put every atom but H within 0.15 Å of its measured place, and every H within 0.21 Å. A measured place of H is often rough, above all where it was found with X-rays, which hardly see H and put it too near the atom that it is bonded to. One C atom's nearest C in the measured crystal lies at 1.31 Å, and in the relaxed one those two lie 1.34 Å apart. Either the calculation or the measurement may be at fault, since published coordinates are often much less sure than the cell."], "notes_on_the_results": {"notes": ["DFT reaches this structure both by itself and after a learned potential has taken the relaxation's first steps. No distortion of lower symmetry was looked for, except any that an order of spins or orbitals brings, so the crystal may be unstable against one.", "The strongest bonds, judged by their lengths, form separate FeH₄C₁₂O₁₀Cl₄ and C₆H₄S₄ groups, and the shortest contact between those is H–O at 1.66 Å. That joins two of one kind of part, and not parts of different kinds. Between atoms other than H it is O–O at 2.63 Å.", "The formation energy is relative to ferromagnetic bcc Fe, H₂ molecules, graphite, O₂ molecules, orthorhombic S₈ and Cl₂ molecules.", "The FeS₂ in the mixture lies 7 meV per atom below its usual form, which is in space group Pa-3 (COD 7700358).", "The magnetic order is undecided, since the lowest states are too close to rank with confidence.", "Its Fermi level lies about 1.1 eV below a gap of about 0.8 eV, with 8 holes between them for every 59 atoms."]}, "run_times": {"relaxation_and_ground_state": ["The learned potential PET-OMat, first guess at the structure, which DFT may not use (59 atoms): 30 s on 4 vCPUs (AMD EPYC).", "r²SCAN+rVV10 single point, 13 runs: from 7 s (59 atoms, 30 k-points, light settings) to 89 s (118 atoms, 24 k-points, spin-polarised, light settings) on 16 vCPUs, summing to 6.8 min.", "r²SCAN+rVV10 relaxation, 6 runs (spin-polarised): from 51 s (59 atoms, 120 k-points, 2 steps) to 3.0 min (59 atoms, 75 k-points, 5 steps) on 16 vCPUs, summing to 10 min.", "r²SCAN+rVV10 single point with band energies (59 atoms, 160 k-points, bands at 119 k-points, spin-polarised): 1.9 min on 16 vCPUs (AMD EPYC).", "Together these used 5.0 vCPU-hours."]}}